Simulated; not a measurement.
{"formula": "AgSn2", "space_group": "I4/mmm", "property": "electric field gradients and quadrupole couplings", "method": {"name": "r²SCAN", "program": "dft", "known_error": "In our tests on 74 crystals, 83 quadrupole couplings of various elements lay typically 10% from the measured ones, and within 25% four times in five, though small ones can be far off."}, "notes": ["The gradients are for atoms at rest. Vzz is the tensor's principal value of largest size.", "Spin–orbit coupling is left out, which can move the gradients at and beside Sn. In our tests it moved some heavy elements' by next to nothing, and Bi's in Bi₂Se₃ by over half.", "The remaining notes are on the crystal's structure and ground state.", "r²SCAN puts grey tin, the reference for Sn, about 0.1 eV per atom too far below white tin, the metal (against the real difference in Mehl et al., arXiv:2010.07168). So a metal's formation energy can be about 0.1 eV too high for each Sn atom, as our fit to measured intermetallics also finds, with a wide scatter. That changes its energy above the hull only where elemental Sn is a competing phase."], "caution": "Some of these results are doubtful; see the notes after them.", "values": {"sites": {"Ag": {"Vzz_1e21_V_per_m2": 0.34, "asymmetry": 0.0, "Vzz_axis": "along c"}, "Sn": {"Vzz_1e21_V_per_m2": 1.66, "asymmetry": 0.0}}}, "structure": {"cell": {"a": 3.229, "c": 13.643}, "sites": [["Ag", "2a", 0, 0, 0], ["Sn", "4e", 0, 0, 0.3521]], "relaxed_in": "r²SCAN", "starting_structure": "a calculated one from the Alexandria database"}, "ground_state": {"method": "r²SCAN", "program": "dft", "energy_above_hull_meV_per_atom": 171, "magnetic_order": "none"}, "notes_on_the_results": {"notes": ["At Ag, a coarser mesh of k-points changes the gradient by 23%.", "By Löwdin's projections, Ag's d orbitals hold 9.80 electrons, and dxy + dx²−y² − (dxz + dyz)/2 − dz² is +0.01, with z along the axis of Vzz. These counts move charge from anions to cations, so they compare only between sites with like neighbours, and to about 0.03 electron. A positive imbalance makes Vzz more positive, but uneven p orbitals, which aren't counted, often outweigh it.", "At Sn, a coarser mesh of k-points may change the gradient by up to a quarter, or by 0.04 × 10²¹ V/m² where it is small.", "The remaining notes are on the crystal's structure and ground state.", "The crystal's relaxation began in space group Fmmm with 3 atoms in the primitive cell, and ended within 0.03 Å of the higher symmetry of space group I4/mmm.", "Another structure of this formula, one built by analogy with a form of AuSn₂, in space group Pbca, lies 34 meV per atom below the crystal."]}, "run_times": {"this_property": ["r²SCAN single point with electric field gradients, 2 runs (3 atoms): 17 s (15,552 k-points) and 17 s (6,000 k-points) on 16 vCPUs.", "r²SCAN single point (3 atoms, 3,087 k-points): 30 s on 4 vCPUs (Intel Xeon).", "Together these used 11 vCPU-minutes."]}}